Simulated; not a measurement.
{"formula": "Rb2Tl2CdF6", "space_group": "C2/m", "property": "relaxed structure and formation energy", "method": {"name": "r²SCAN", "program": "our DFT code", "known_error": "On oxides and halides in our tests, it missed measured formation enthalpies by 0.07 eV per atom and volumes by 1% on average. Its competing phases and elements may have used any of our builds. Put on one zero, their energies agreed within 0.13 meV per atom in nine of ten, but about one magnetic run in fifty ended in another state."}, "notes": ["A learned potential took the relaxation's first steps, and DFT finished it. No distortion of lower symmetry was looked for, except any that an order of spins or orbitals brings, so the crystal may be unstable against one.", "The values with spin–orbit coupling rest on a further run, with no atom moved. All the others leave it out. In our tests on six compounds, our DFT code and VASP differed by 0.01 eV per atom on average in the coupling's effect on the formation energy.", "The hull is built from a list of measured and predicted phases of these elements, in the same method. Most of those were relaxed by a learned potential and then loosely by DFT, which in a few left the potential's cell as it was.", "Without spin–orbit coupling, which lowers free atoms of Tl, Pb, Bi and Po, the cohesive energy is too high.", "A label such as F1 counts that element's sites, in the structure's order.", "The formation energy is relative to bcc Rb, hcp Tl, hcp Cd and F₂ molecules.", "Our list of phases has no other structure of this formula, so none was compared.", "Without spin–orbit coupling, the gap in r²SCAN of a halide of Tl or Pb is typically about 10% too narrow.", "With spin–orbit coupling a gap in r²SCAN is usually too narrow, so it needn't be nearer the real one than the gap without."], "values": {"formation_energy_eV_per_atom": -2.381, "energy_above_hull_meV_per_atom": 62, "cohesive_energy_eV_per_atom": 3.47, "band_gap_eV": 4.11, "gap_is_direct": true, "least_direct_gap_eV": 4.11, "density_g_per_cm3": 5.54, "volume_Å3_per_atom": 21.96, "magnetic_order": "none", "formation_energy_with_spin_orbit_eV_per_atom": -2.347, "band_gap_with_spin_orbit_eV": 3.98, "least_direct_gap_with_spin_orbit_eV": 3.98, "dimensions_of_bonding": 3, "is_polar": false, "nearest_neighbours_Å": {"Cd–F": 2.23, "Tl–F": 2.59, "Rb–F": 2.76}, "neighbours": {"Rb": "6 F (2 at 2.76, 2 at 2.77 and 2 at 2.90 Å)", "Tl": "4 F (2 at 2.59 and 2 at 2.67 Å) [TlF₄, all to one side, with angles of 73, 85, 98 and 168°]", "Cd": "6 F (4 at 2.23 and 2 at 2.30 Å) [CdF₆ octahedron, angles 86 to 94°]", "F1": "1 Cd at 2.30 Å, 2 Tl at 2.59 Å and 2 Rb at 2.90 Å", "F2": "1 Cd at 2.23 Å, 1 Tl at 2.67 Å and 2 Rb at 2.76 and 2.77 Å"}, "shortest_distances_of_other_pairs_Å": {"Rb–Rb": 3.52, "Tl–Cd": 3.74, "Rb–Tl": 3.8, "Tl–Tl": 3.83, "Rb–Cd": 3.87}, "lowest_mixture_of_other_formulas": [{"formula": "Rb2CdF4", "space_group": "I4/mmm", "share_of_atoms": 0.636, "formation_energy_eV_per_atom": -2.763, "structure_is_by_analogy": true}, {"formula": "TlF", "space_group": "Pbcm", "share_of_atoms": 0.364, "formation_energy_eV_per_atom": -1.882, "structure_is_from": "the Materials Project"}], "energy_above_that_mixture_meV_per_atom": 62}, "structure": {"cell": {"a": 6.883, "b": 11.385, "c": 6.434, "beta": 106.61}, "sites": [["Rb", "4g", 0, 0.3453, 0], ["Tl", "4h", 0, 0.1682, 0.5], ["Cd", "2a", 0, 0, 0], ["F", "4i", 0.1833, 0, 0.7526], ["F", "8j", 0.1894, 0.143, 0.1931]], "relaxed_in": "r²SCAN", "before_relaxation": {"source": "a calculated one from the Alexandria database", "space_group": "C2/m", "cell": {"a": 6.964, "b": 11.61, "c": 6.604, "beta": 106.01}, "sites": [["Rb", "4g", 0, 0.3436, 0], ["Tl", "4h", 0, 0.1639, 0.5], ["Cd", "2a", 0, 0, 0], ["F", "4i", 0.1886, 0, 0.7563], ["F", "8j", 0.1877, 0.1432, 0.193]]}}, "notes_on_the_results": {"notes": ["Through its 4 F, Tl shares edges with 1 Tl and 2 Cd. Through its 6 F, Cd shares edges with 4 Tl. That count leaves out Rb.", "No moments survive from a start with parallel spins.", "The band gap is direct, at the zone-boundary point k = (0, 0, 0.5). Here k is in the reciprocal axes of the conventional cell."]}, "run_times": {"relaxation_and_ground_state": ["The learned potential PET-MAD, first guess at the structure, which DFT may not use (11 atoms): 9 s on 4 vCPUs (Intel Xeon).", "Our DFT code, r²SCAN single point, 3 runs (11 atoms): from 7 s (3×3×3 k-mesh) to 23 s (180 k-points) on 4 vCPUs (Intel Xeon), summing to 47 s.", "Our DFT code, r²SCAN relaxation (11 atoms, 36 k-points, 4 steps): 16 s on 4 vCPUs (Intel Xeon).", "Our DFT code, r²SCAN single point with band energies, 2 runs (11 atoms, 36 k-points): 9 s (bands at 5 k-points) and 23 s (bands at 77 k-points) on 4 vCPUs (Intel Xeon).", "Our DFT code, r²SCAN+SOC single point with band energies, 2 runs (11 atoms, 3×3×3 k-mesh): 8 s (bands at 12 k-points) and 14 s (with a search for the band edges over many further k-points) on 16 vCPUs (Intel Xeon).", "Together these used 13 vCPU-minutes."]}}